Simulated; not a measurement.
{"material": "amorphous SiO₂/largely crystalline HfO₂ with an oxide layer of 75% Tc and 25% Na", "family": "dipole layers between amorphous silica and largely crystalline hafnia", "design": {"dopant": "Na", "codopant": "Tc", "share": 75}, "added_cations_1e14_per_cm2": {"Na": 1.81, "Tc": 5.44}, "method": "Learned potentials made this structure. NEP89 quenched the two films, and PET-MAD relaxed them, and then, with every mass set to 25 u, melted the middle of the stack at 5000 K, held it at 3200 K for 4.5 ps, cooled it to 1400 K in 9 ps and then to 100 K, and relaxed it. r²SCAN at 500 eV (PAW, Γ point, dipole correction) then relaxed it for up to 12 steps, towards 0.12 eV/Å. Atoms tagged 0 stayed where the potentials put them, and those tagged 2 moved as one body. The undoped stacks' and crystalline oxides' values were calculated beforehand in the DFT code, with the same PAW files. A threshold shift is the vacuum step of a blank, which is the same stack with a layer of HfO₂, less this stack's. In trials with Tc alone, no chain of bonds joined the silica to the hafnia in 8 of 11 cells. The shift of such a cell is that of two separate faces with the oxide between them, and not of a bonded gate stack.", "check_against_measurements": "This method missed its check: for six elements, differences between mean shifts were 0.32 V off, where 0.25 was allowed and predicting no change gives 0.44. That supports a large change's direction, and not its size. The other quantities are unchecked. No measured shift was compared for Na. No measured shift was compared for Tc.", "limits": "There is no silicon channel, gate metal or fixed charge, and the layer was put at the interface by hand. The potentials have no explicit long-range electrostatics. PET-MAD's energies favour large dipoles more than r²SCAN's do, so it probably exaggerates differences between layers. The slab's free faces can set its gap. The melt's height is fixed by an assumed volume for each oxide, which the added thickness mostly repeats.", "note": "This is one small glass. Its step scatters from glass to glass by 0.6 to 1.2 V, depending on the layer, so only the mean of many is a prediction. A state's shares are as the DFT code divides it among the atoms, and another division would give other shares.", "zero_of_the_shifts": "The blank only adds HfO₂ to HfO₂, which should shift nothing, yet its vacuum step lies 0.26 ± 0.05 V from that of the stack with no layer, for an unknown cause. So the zero of these shifts is unsure by about that much, and those from the blank were mostly more negative than the measured ones.", "r2SCAN": {"vacuum_step_hafnia_less_silica_eV": -0.232, "slab_gap_eV": 1.171, "highest_filled_state_shares": {"O": 0.95, "Si": 0.0, "Hf": 0.05, "Tc": 0.0, "Na": 0.0}, "lowest_empty_state_shares": {"O": 0.49, "Si": 0.0, "Hf": 0.03, "Tc": 0.49, "Na": 0.0}, "threshold_shift_V": -1.598, "largest_force_left_eV_per_angstrom": 1.972, "dopants": {"Na": {"effective_coordination_number": 4.82, "oxygen_bond_angstrom": 2.387, "share_of_its_oxygens_on_Si": 0.4, "share_of_its_oxygens_on_Hf": 0.1}, "Tc": {"effective_coordination_number": 3.96, "oxygen_bond_angstrom": 1.72, "share_of_its_oxygens_on_Si": 0.08, "share_of_its_oxygens_on_Hf": 0.4}}, "Si_O_Si_bridges": 47, "oxygens_on_one_Si": 2, "O_O_bonds": 0}, "structure_from_the_learned_potentials": {"cell_angstrom": [10.5, 10.5, 31.0], "elements": "O O Si O O Si O O O O Si Si O Si O O Si Si Si O Si O O O Si Si O O O O Si Si O O O O Si O O O O O Si O Si Si O Si O O O O Si O O O O O O O O Si O Si Si Si O O Si O O O O O Hf O O O O O O Hf Hf Hf Hf O Hf Hf O O O O O O O Hf O Hf O O O O O O Hf O Hf Hf O O Hf O Hf O O O O O Hf Hf Hf O O Hf O O O Hf O O O Hf Hf O O Hf O O O O Hf Hf O O O Tc O O O O O O O O Tc O O O O O O O O O O Tc Tc Tc O Tc Na O Na O", "tags": "100111001101111001110010100101000110100000010100001100010110011111110101211221212111122111112222212112211222112221221111111122221112212212112222111111111111111111111111111111", "positions_angstrom": [[7.853, 5.604, 13.53], [4.109, 6.675, 7.245], [1.584, 4.051, 7.768], [9.033, 9.397, 11.976], [7.481, 5.503, 10.823], [1.915, 3.113, 10.406], [2.352, 7.379, 5.492], [8.678, 5.124, 7.386], [2.974, 2.143, 9.703], [8.84, 3.36, 9.475], [1.629, 8.667, 6.213], [8.531, 5.542, 12.091], [1.126, 8.604, 12.394], [1.576, 8.84, 9.389], [6.459, 10.387, 11.941], [1.655, 8.47, 7.839], [7.398, 9.168, 8.302], [2.709, 8.397, 11.981], [7.954, 10.385, 11.237], [5.031, 6.293, 11.025], [3.836, 0.393, 6.07], [2.869, 3.189, 7.3], [4.645, 4.58, 12.991], [0.127, 3.354, 7.604], [4.598, 6.185, 12.587], [7.943, 5.652, 6.022], [7.91, 9.407, 5.202], [0.112, 8.538, 10.026], [6.96, 10.434, 7.381], [2.681, 8.136, 10.362], [5.672, 6.67, 7.665], [6.789, 10.482, 5.76], [5.194, 10.15, 5.52], [1.996, 10.407, 9.389], [3.77, 9.642, 12.316], [5.534, 3.272, 6.427], [10.196, 8.299, 11.604], [0.074, 8.82, 5.725], [6.182, 8.06, 8.361], [6.534, 6.389, 6.334], [7.602, 4.289, 5.149], [2.514, 9.981, 5.818], [3.943, 3.288, 6.071], [4.615, 0.194, 10.11], [9.007, 8.393, 5.927], [4.871, 0.232, 11.712], [3.984, 0.674, 7.676], [2.973, 6.073, 6.239], [8.116, 2.613, 7.052], [3.692, 1.853, 5.316], [9.608, 6.781, 11.824], [1.688, 4.331, 9.377], [9.042, 3.619, 7.9], [3.614, 4.779, 5.417], [7.008, 1.477, 5.116], [3.218, 7.026, 12.709], [8.846, 6.849, 5.374], [2.753, 3.585, 11.721], [9.262, 4.03, 11.974], [8.65, 8.45, 7.526], [5.913, 5.393, 8.633], [3.394, 0.691, 9.171], [8.558, 1.42, 11.209], [9.375, 2.796, 10.897], [4.388, 3.356, 11.907], [5.994, 5.223, 10.254], [5.623, 6.952, 13.576], [5.37, 3.75, 10.655], [7.038, 2.917, 5.886], [7.768, 9.756, 9.747], [1.665, 5.462, 6.99], [4.619, 1.781, 12.263], [0.514, 5.978, 25.878], [5.528, 3.842, 19.651], [3.04, 7.738, 21.684], [8.155, 7.719, 23.869], [5.434, 0.724, 24.064], [4.179, 2.411, 22.234], [8.199, 2.467, 25.823], [4.279, 9.336, 22.3], [0.509, 2.478, 25.883], [2.168, 2.223, 19.408], [4.99, 7.341, 18.403], [6.82, 4.278, 18.276], [4.957, 4.114, 21.463], [0.507, 9.48, 25.884], [6.907, 4.218, 25.45], [6.276, 7.594, 21.899], [3.338, 6.409, 18.601], [1.524, 6.672, 20.842], [6.931, 9.398, 21.996], [1.953, 9.464, 21.338], [8.155, 4.216, 23.865], [8.199, 9.464, 25.829], [5.434, 4.223, 24.06], [1.657, 7.729, 25.455], [0.184, 0.726, 24.067], [7.77, 0.736, 21.806], [2.905, 7.735, 23.868], [10.11, 1.508, 16.783], [8.054, 2.968, 17.374], [8.155, 0.715, 23.871], [5.434, 7.726, 24.062], [4.898, 7.742, 20.413], [1.783, 5.371, 19.299], [0.182, 7.728, 24.068], [4.319, 2.474, 24.35], [6.905, 7.719, 25.453], [8.011, 7.406, 20.548], [10.051, 6.042, 19.238], [1.655, 0.728, 25.458], [8.204, 5.963, 25.824], [9.57, 2.473, 24.352], [9.293, 2.431, 22.269], [5.758, 2.472, 25.878], [2.95, 9.48, 25.828], [10.331, 8.592, 20.093], [7.888, 7.831, 15.145], [8.162, 4.009, 21.723], [0.266, 0.081, 20.849], [9.476, 2.36, 18.668], [2.935, 4.027, 20.204], [9.063, 1.398, 14.189], [3.372, 0.606, 21.708], [2.906, 4.226, 23.864], [2.955, 5.978, 25.819], [2.952, 2.481, 25.826], [9.572, 5.972, 24.351], [6.666, 5.489, 21.799], [9.599, 5.967, 22.026], [3.652, 0.905, 19.748], [9.568, 9.475, 24.355], [6.904, 0.718, 25.455], [9.476, 9.943, 22.212], [5.762, 5.972, 25.874], [4.322, 5.975, 24.346], [4.218, 6.075, 22.231], [0.184, 4.223, 24.066], [8.878, 0.996, 20.102], [4.731, 9.395, 18.175], [1.66, 4.226, 25.453], [4.318, 9.476, 24.353], [5.757, 9.471, 25.881], [2.905, 0.732, 23.871], [6.705, 2.72, 21.861], [0.238, 5.633, 15.938], [10.338, 4.111, 15.209], [0.494, 2.479, 10.877], [6.103, 0.617, 20.338], [9.378, 6.268, 16.694], [7.225, 10.29, 18.104], [5.506, 7.26, 16.199], [1.45, 5.466, 17.196], [0.592, 3.591, 19.016], [9.714, 7.049, 20.572], [4.977, 4.237, 16.939], [8.354, 3.89, 19.706], [7.093, 5.233, 15.925], [4.604, 2.06, 15.206], [1.33, 1.379, 14.531], [0.754, 6.682, 14.725], [6.584, 6.235, 18.461], [5.437, 1.714, 17.788], [2.839, 4.102, 15.127], [0.638, 0.962, 19.018], [5.726, 0.3, 18.674], [6.708, 6.668, 15.055], [10.339, 0.834, 15.192], [1.61, 1.554, 21.326], [3.821, 3.19, 16.172], [8.14, 3.397, 15.003], [2.775, 2.471, 17.389], [1.203, 3.443, 13.486], [10.322, 9.653, 15.255]]}, "structure_after_r2SCAN": {"cell_angstrom": [10.5, 10.5, 31.0], "elements": "O O Si O O Si O O O O Si Si O Si O O Si Si Si O Si O O O Si Si O O O O Si Si O O O O Si O O O O O Si O Si Si O Si O O O O Si O O O O O O O O Si O Si Si Si O O Si O O O O O Hf O O O O O O Hf Hf Hf Hf O Hf Hf O O O O O O O Hf O Hf O O O O O O Hf O Hf Hf O O Hf O Hf O O O O O Hf Hf Hf O O Hf O O O Hf O O O Hf Hf O O Hf O O O O Hf Hf O O O Tc O O O O O O O O Tc O O O O O O O O O O Tc Tc Tc O Tc Na O Na O", "tags": "100111001101111001110010100101000110100000010100001100010110011111110101211221212111122111112222212112211222112221221111111122221112212212112222111111111111111111111111111111", "positions_angstrom": [[7.897, 5.677, 13.414], [4.109, 6.675, 7.245], [1.584, 4.051, 7.768], [9.096, 9.371, 11.954], [7.603, 5.507, 10.702], [1.95, 3.108, 10.409], [2.352, 7.379, 5.492], [8.678, 5.124, 7.386], [3.018, 2.139, 9.707], [8.851, 3.317, 9.467], [1.629, 8.667, 6.213], [8.614, 5.537, 11.994], [1.198, 8.53, 12.381], [1.634, 8.826, 9.392], [6.514, 10.357, 11.934], [1.655, 8.47, 7.839], [7.398, 9.168, 8.302], [2.787, 8.327, 11.965], [8.008, 10.363, 11.233], [5.21, 6.301, 11.088], [3.836, 0.393, 6.07], [2.869, 3.189, 7.3], [4.687, 4.538, 12.969], [0.127, 3.354, 7.604], [4.738, 6.159, 12.639], [7.943, 5.652, 6.022], [7.91, 9.407, 5.202], [0.166, 8.541, 10.012], [6.96, 10.434, 7.381], [2.735, 8.081, 10.339], [5.672, 6.67, 7.665], [6.789, 10.482, 5.76], [5.194, 10.15, 5.52], [2.056, 10.386, 9.424], [3.842, 9.578, 12.288], [5.534, 3.272, 6.427], [10.265, 8.284, 11.58], [0.074, 8.82, 5.725], [6.182, 8.06, 8.361], [6.534, 6.389, 6.334], [7.602, 4.289, 5.149], [2.514, 9.981, 5.818], [3.943, 3.288, 6.071], [4.672, 0.173, 10.092], [9.007, 8.393, 5.927], [4.925, 0.197, 11.696], [3.984, 0.674, 7.676], [2.973, 6.073, 6.239], [8.116, 2.613, 7.052], [3.692, 1.853, 5.316], [9.707, 6.756, 11.771], [1.714, 4.326, 9.372], [9.042, 3.619, 7.9], [3.614, 4.779, 5.417], [7.008, 1.477, 5.116], [3.295, 6.931, 12.659], [8.846, 6.849, 5.374], [2.83, 3.623, 11.672], [9.291, 4.02, 11.94], [8.65, 8.45, 7.526], [5.913, 5.393, 8.633], [3.438, 0.687, 9.185], [8.615, 1.391, 11.223], [9.425, 2.771, 10.889], [4.454, 3.325, 11.866], [6.082, 5.218, 10.246], [5.661, 6.873, 13.73], [5.47, 3.742, 10.647], [7.038, 2.917, 5.886], [7.8, 9.746, 9.741], [1.665, 5.462, 6.99], [4.664, 1.749, 12.224], [1.172, 6.118, 25.94], [6.232, 3.991, 19.716], [3.672, 7.88, 21.748], [8.812, 7.859, 23.931], [6.092, 0.864, 24.126], [4.836, 2.541, 22.298], [8.856, 2.607, 25.886], [4.966, 9.427, 22.347], [1.167, 2.618, 25.945], [2.897, 2.375, 19.522], [5.662, 7.439, 18.399], [7.584, 4.45, 18.431], [5.573, 4.254, 21.525], [1.165, 9.62, 25.947], [7.564, 4.358, 25.513], [6.852, 7.79, 21.952], [4.061, 6.364, 18.473], [2.17, 6.826, 20.818], [7.568, 9.585, 22.001], [2.614, 9.596, 21.405], [8.812, 4.356, 23.928], [8.856, 9.604, 25.892], [6.091, 4.363, 24.123], [2.314, 7.869, 25.518], [0.842, 0.866, 24.129], [8.495, 0.905, 21.83], [3.562, 7.875, 23.931], [11.107, 2.223, 16.713], [8.794, 3.225, 17.423], [8.812, 0.855, 23.933], [6.091, 7.866, 24.125], [5.474, 7.852, 20.416], [2.482, 5.523, 19.358], [0.84, 7.868, 24.131], [4.976, 2.614, 24.412], [7.563, 7.859, 25.516], [8.627, 7.628, 20.611], [10.506, 6.222, 19.265], [2.312, 0.868, 25.521], [8.861, 6.103, 25.886], [10.227, 2.613, 24.415], [9.936, 2.584, 22.339], [6.415, 2.612, 25.94], [3.608, 9.62, 25.891], [10.99, 8.739, 20.064], [8.057, 8.249, 14.555], [8.787, 4.154, 21.822], [0.937, 0.208, 20.818], [10.237, 2.578, 18.71], [3.65, 4.205, 20.332], [9.801, 1.918, 14.269], [4.01, 0.727, 21.788], [3.563, 4.366, 23.927], [3.613, 6.118, 25.881], [3.61, 2.621, 25.889], [10.229, 6.112, 24.414], [7.322, 5.678, 21.842], [10.272, 6.159, 22.056], [4.344, 1.09, 19.882], [10.225, 9.615, 24.418], [7.561, 0.858, 25.518], [10.168, 10.107, 22.228], [6.419, 6.112, 25.937], [4.98, 6.115, 24.409], [4.868, 6.234, 22.296], [0.841, 4.363, 24.129], [9.641, 1.185, 20.134], [5.77, 9.501, 18.128], [2.317, 4.366, 25.516], [4.975, 9.616, 24.416], [6.414, 9.611, 25.944], [3.562, 0.872, 23.934], [7.361, 2.843, 21.899], [0.992, 6.712, 16.007], [10.906, 5.478, 14.967], [0.531, 2.449, 10.819], [7.032, 0.79, 20.093], [10.262, 7.744, 16.551], [8.276, 10.66, 17.779], [6.061, 7.428, 16.225], [1.703, 5.854, 17.403], [1.312, 3.798, 19.16], [10.304, 7.232, 20.599], [6.02, 4.405, 16.874], [9.087, 4.019, 19.812], [8.081, 5.844, 15.913], [5.046, 2.466, 15.166], [2.03, 2.333, 14.321], [2.147, 7.643, 15.213], [7.293, 6.416, 18.489], [6.127, 1.811, 17.652], [3.67, 4.774, 15.52], [1.383, 1.154, 18.989], [6.756, 0.443, 18.433], [7.133, 6.894, 14.938], [11.235, 1.567, 15.106], [2.247, 1.686, 21.382], [4.596, 3.593, 16.3], [8.983, 3.923, 15.114], [3.59, 2.929, 17.562], [2.171, 4.6, 13.739], [11.465, 10.409, 15.144]]}, "run_times": ["melt and quench of 2 cells with the learned potential PET-MAD, 64 runs (174 atoms): 2,402 to 5,936 s each on 4 vCPUs (AMD EPYC, Intel Xeon).", "r²SCAN relaxation, 128 runs (174 atoms): 200 to 1,229 s each on 16 vCPUs (AMD EPYC, Intel Xeon).", "HSE06 single point, 3 runs (174 atoms): 1,116 to 1,695 s each on 16 vCPUs (Intel Xeon)."]}